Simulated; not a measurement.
{"formula": "AgBiSe2", "space_group": "Fdd2", "property": "effective masses", "method": {"name": "r²SCAN+rVV10 without spin–orbit coupling or phonons, as the bare bands' conductivity masses, averaged over each edge's carriers at 300 K", "program": "The DFT code and BoltzTraP2 26.3.1", "known_error": "Our tests don't cover masses that fail their checks, or that are from a gap under 0.1 eV."}, "notes": ["The remaining notes are on the crystal's structure and ground state.", "r²SCAN+rVV10 puts Cu's and Ag's filled d levels too high, so such a compound's gap is typically 0.6 to 1.1 eV too narrow, and can close.", "With spin–orbit coupling a gap in r²SCAN+rVV10 is usually too narrow, so it needn't be nearer the real one than the gap without."], "caution": "Some of these results are doubtful; see the notes after them.", "values": {"electron_mass_mₑ": null, "hole_mass_mₑ": null}, "structure": {"cell": {"a": 8.248, "b": 11.62, "c": 8.3}, "sites": [["Ag", "8a", 0, 0, 0], ["Bi", "8a", 0, 0, 0.4792], ["Se", "16b", 0.0106, 0.2467, 0.961]], "relaxed_in": "r²SCAN+rVV10", "starting_structure": "a calculated one from the Alexandria database"}, "ground_state": {"method": "r²SCAN+rVV10", "program": "dft", "energy_above_hull_meV_per_atom": 42, "magnetic_order": "none"}, "notes_on_the_results": {"notes": ["Carrier masses, by BoltzTraP2 on the DFT code's bands in r²SCAN+rVV10 without spin–orbit coupling, whose gap is 0.51 eV. They are averaged over the carriers in all of a band edge's valleys at 300 K, with one relaxation time. Below, k is in the reciprocal axes of the conventional cell. The figures in these notes are only a guide, and aren't given as values.", "Electrons, whose edge lies at a point near k = (0.94, 0.03, 0.13): 0.14 mₑ along a, 0.20 along c and 1.32 along b, with a harmonic mean of 0.23. Their density-of-states mass, with all bands and valleys, is 1.22 mₑ. At the edge's own wavevector, the next band lies 0.29 eV higher. Among the states within 0.1 eV of the edge, that vertical distance falls to zero.", "Holes, whose edge lies at a point near k = (0, 0, 0.84): 0.29 mₑ along a, 0.30 along b and 0.42 along c, with a harmonic mean of 0.33. Their density-of-states mass, with all bands and valleys, is 0.58 mₑ. At the edge's own wavevector, the next band lies 0.26 eV lower. Among the states within 0.1 eV of the edge, that vertical distance falls to zero.", "These masses aren't settled, since they fail our usual checks: the electrons' interpolated slopes are too far from the calculated ones.", "The remaining notes are on the crystal's structure and ground state.", "The crystal's relaxation began in space group Cc with 8 atoms in the primitive cell, and ended within 0.03 Å of the higher symmetry of space group Fdd2.", "The crystal lies 42 meV per atom above another structure of this formula, one from the Materials Project in space group R-3m."]}, "run_times": {"this_property": ["r²SCAN+rVV10 single point with band energies, 8 runs (8 atoms, 128 k-points): from 19 s (bands at 75 k-points) to 98 s (bands at 320 k-points) on 16 vCPUs (Intel Xeon), summing to 6.2 min.", "r²SCAN+rVV10 single point with band energies, 2 runs (8 atoms, 128 k-points): 16 s (bands at 1 k-point) and 27 s (bands at 31 k-points) on 4 vCPUs (Intel Xeon).", "BoltzTraP2, band interpolation and Boltzmann transport (8 atoms, 8 bands, 615 irreducible k-points): 32 s on 4 vCPUs (AMD EPYC).", "Together these used 1.7 vCPU-hours."]}}